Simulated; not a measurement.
{"material": "GaN with La on 16.7% of the cation sites, as a (0001) film at +3% biaxial strain", "wanted": "its permittivity, stiffness and piezoelectric constants", "series": ["GaN with 8 X on cation sites, in a cell of 48 formula units, as a film at +3% strain: the element X changes", "Wurtzites with 8 La on cation sites, in a cell of 48 formula units, as a film at +3% strain: the host changes", "GaN with n La on cation sites, in a cell of 48 formula units, as a film at +3% strain: the number n changes", "GaN with 8 La on cation sites, in a cell of 48 formula units, as a film: the strain changes"], "method": "Plane-wave PAW DFT in our DFT code, at 0 K, in a neutral periodic cell of 48 formula units, Ga40La8N48, with a smooth cutoff centred at 570 eV (510 in HSE06). Structures were searched with the learned potential PET-MAD, and relaxed on the forces of r²SCAN+rVV10. The cations are in one fixed quasi-random arrangement. The film is a bulk cell with no surfaces, whose plane is held at this strain from the same composition's stress-free wurtzite phase (positive is tensile). Its height is free. Values in r²SCAN, PBEsol and LDA are each relaxed again in that functional, on its own lattice. Gaps are between the last filled and the first empty level on four k-points that include Γ, after a search for lower electronic states, and HSE06's are on the r²SCAN+rVV10 structures. Optical permittivities and Born charges are by perturbation theory, on k-points that our DFT code refines. The ions' harmonic response, the stiffness and the Berry phases are by finite differences on a shifted 2×2×2 k-mesh.", "definitions": "Permittivities are relative and at fixed strain, stiffnesses are at fixed field, and piezoelectric constants are the proper ones. All are those of one domain, with no part from moving walls, hopping defects or a change of phase. Axis 3 is c, from a cation to the anion that it bonds along c, and the tensors are averaged about it. d33f = e33/C33 and e31f = e31 − e33·C13/C33 are a clamped film's, kt² = e33²/(e33² + ε₀·ε33·C33), and the sound speed is the longitudinal one at open circuit. Stiffnesses are the slopes of the stress in the strained state, and C13 is that of σ3. The effective polar frequency is that at which one vibration with all the Born charges' strength would give the ions' part of the permittivity. The shifts are means along axis 3, for a field or a strain along it, and linearity is tested only there. Coordinations are Hoppe's effective ones.", "known_errors": ["Mean errors of r²SCAN+rVV10 against measurements at room temperature, with marks that were set beforehand: undoped wurtzites' stiffness, 5% on 15 values (mark 10%); undoped wurtzites' piezoelectric constants, 17% on 6 values (mark 20%); undoped wurtzites' static permittivity, 8% on 5 values (mark 15%); d33 in wurtzite alloys other than AlScN, 57% on 4 values (mark 30%), which misses; their gain in d33, 37% on 6 changes with doping (mark 50%); wurtzites' optical permittivity, 12% on 11 values (mark 10%) and 37% on 5 changes with doping (mark 50%), which misses.", "For GaN alone, the sizes were off by these amounts: static permittivity +0 to +1% (2 values); stiffness −2 to +5% (5 values); optical permittivity +1% (1 value).", "Most alloys' measured values are films' or resonators', and laboratories differ by up to about half, so that error may not all be the method's. Strained films, GaN's piezoelectric constants and hosts other than AlN, GaN and ZnO weren't checked against measurements.", "Against denser k-meshes, in three alloys, the semilocal permittivities, stiffnesses and e33 moved by 0.2% at most, and the shears' e by under 2%.", "In 8 polar cells VASP, along our DFT code's patterns of shifts, differed on average by 12.6% in the ions' part of ε33, 1.2% in e33 and 0.3% in C33.", "In 12 nitride alloys, the standard deviation between two or three quasi-random arrangements was 0 to 8% in e33, 1 to 12% in d33f and 0 to 5% in ε33."], "phases": {"wurtzite": {"static_permittivity_33": {"r²SCAN+rVV10": 14.84, "r²SCAN": 14.98, "PBEsol": 16.01, "LDA": 15.4}, "static_permittivity_11": {"r²SCAN+rVV10": 13.87, "r²SCAN": 14.03, "PBEsol": 14.53, "LDA": 14.06}, "optical_permittivity_33": {"r²SCAN+rVV10": 6.32, "r²SCAN": 6.3, "PBEsol": 7.0, "LDA": 6.79}, "optical_permittivity_11": {"r²SCAN+rVV10": 6.45, "r²SCAN": 6.43, "PBEsol": 7.08, "LDA": 6.9}, "e33_C_per_m2": {"r²SCAN+rVV10": 1.27, "r²SCAN": 1.21, "PBEsol": 1.35, "LDA": 1.39}, "e31_C_per_m2": {"r²SCAN+rVV10": -0.28, "r²SCAN": -0.24, "PBEsol": -0.31, "LDA": -0.35}, "e15_C_per_m2": {"r²SCAN+rVV10": -0.28, "r²SCAN": -0.24, "PBEsol": -0.26, "LDA": -0.3}, "d33f_pm_per_V": {"r²SCAN+rVV10": 4.85, "r²SCAN": 4.69, "PBEsol": 5.52, "LDA": 5.31}, "e31f_C_per_m2": {"r²SCAN+rVV10": -0.72, "r²SCAN": -0.65, "PBEsol": -0.78, "LDA": -0.84}, "thickness_coupling_kt2_percent": {"r²SCAN+rVV10": 4.5, "r²SCAN": 4.1, "PBEsol": 5.0, "LDA": 5.1}, "C33_GPa": {"r²SCAN+rVV10": 262, "r²SCAN": 258, "PBEsol": 244, "LDA": 261}, "C11_GPa": {"r²SCAN+rVV10": 225, "r²SCAN": 222, "PBEsol": 214, "LDA": 229}, "C12_GPa": {"r²SCAN+rVV10": 93, "r²SCAN": 89, "PBEsol": 87, "LDA": 95}, "C13_GPa": {"r²SCAN+rVV10": 90, "r²SCAN": 87, "PBEsol": 87, "LDA": 93}, "C44_GPa": {"r²SCAN+rVV10": 72, "r²SCAN": 72, "PBEsol": 69, "LDA": 72}, "sound_speed_along_c_km_per_s": {"r²SCAN+rVV10": 6.75, "r²SCAN": 6.72, "PBEsol": 6.53, "LDA": 6.68}, "gap_eV": {"r²SCAN+rVV10": 1.54, "r²SCAN": 1.54, "PBEsol": 1.15, "LDA": 1.28, "HSE06": 2.4}, "lattice_constants_A": {"r²SCAN+rVV10": [3.412, 5.221], "r²SCAN": [3.421, 5.236], "PBEsol": [3.416, 5.215], "LDA": [3.384, 5.169]}, "what_explains_them_in_r²SCAN+rVV10": {"c_over_a": 1.53, "mean_u": 0.389, "least_and_most_buckling_of_a_column_A": [0.11, 0.71], "volume_per_cation_site_A3": 26.33, "density_g_per_cm3": 6.009, "by_element": {"Ga": {"coordination": 3.9, "bond_A": 1.991, "bader_charge_e": 1.61, "born_charge_11_33_e": [2.74, 2.78], "shift_against_N_pm_per_MV_per_cm": 0.33, "shift_against_N_pm_per_percent_of_strain": 0.89}, "La": {"coordination": 4.2, "bond_A": 2.383, "bader_charge_e": 1.87, "born_charge_11_33_e": [3.79, 4.1], "shift_against_N_pm_per_MV_per_cm": 0.68, "shift_against_N_pm_per_percent_of_strain": 2.17}, "N": {"coordination": 3.5, "bond_A": 2.006, "bader_charge_e": -1.65, "born_charge_11_33_e": [-2.91, -3.0]}}, "mean_stress_in_the_plane_GPa": 8.6, "effective_polar_frequency_11_33_per_cm": [425, 408], "ions'_part_of_the_permittivity_33": {"linear": 8.52, "between fields of ±1 MV/cm": 8.53}, "with_the_ions_clamped": {"e33_C_per_m2": -0.84, "C33_GPa": 346}, "ions'_part_of_e33_C_per_m2": {"linear": 2.1, "between strains of ±0.5%": 2.1}}, "second_code": {"method": "VASP 6.6.1, in r²SCAN+rVV10 at 600 eV on a shifted 2×2×2 k-mesh, from its own forces, stresses and Berry phases at our DFT code's structure, with the ions free only along our DFT code's patterns of shifts", "no_result": "VASP's electrons didn't converge."}}}, "changes": {"from": "GaN with La on 16.7% of the cation sites, as a (0001) film at 0% biaxial strain", "the wurtzite phase's static permittivity along c": {"r²SCAN+rVV10": 0.43, "r²SCAN": 0.4, "PBEsol": 0.61, "LDA": 0.53, "methods_agree_on_the_sign": "yes"}, "the wurtzite phase's e33, in C/m²": {"r²SCAN+rVV10": 0.35, "r²SCAN": 0.36, "PBEsol": 0.38, "LDA": 0.35, "methods_agree_on_the_sign": "yes"}, "the wurtzite phase's d33 with its plane clamped, in pm/V": {"r²SCAN+rVV10": 1.68, "r²SCAN": 1.71, "PBEsol": 1.91, "LDA": 1.7, "methods_agree_on_the_sign": "yes"}, "the wurtzite phase's thickness coupling kt², in %": {"r²SCAN+rVV10": 2.3, "r²SCAN": 2.2, "PBEsol": 2.5, "LDA": 2.3, "methods_agree_on_the_sign": "yes"}, "the wurtzite phase's C33, in GPa": {"r²SCAN+rVV10": -27, "r²SCAN": -27, "PBEsol": -25, "LDA": -26, "methods_agree_on_the_sign": "yes"}}, "r²SCAN+rVV10_structure_of_the_wurtzite_phase": {"cell_A": [[10.237, 0.0, 0.0], [0.0, 11.821, 0.0], [0.0, 0.0, 10.442]], "fractional_positions": {"Ga": "0.0034 0.0005 0.9997; 0.1597 0.2463 0.9964; 0.9948 0.1598 0.2465; 0.1606 0.4050 0.2429; 0.9904 0.0003 0.5008; 0.1502 0.2512 0.4972; 0.9957 0.1662 0.7484; 0.1610 0.4074 0.7535; 0.0134 0.5067 0.9960; 0.1560 0.7572 0.0036; 0.0059 0.6780 0.2511; 0.1522 0.9260 0.2477; 0.9918 0.4990 0.5092; 0.1496 0.7619 0.5054; 0.9943 0.6700 0.7502; 0.1532 0.9231 0.7562; 0.3252 0.9988 0.0036; 0.4979 0.2528 0.0070; 0.3262 0.1771 0.2433; 0.5081 0.3953 0.2495; 0.5072 0.2420 0.4913; 0.3270 0.1547 0.7540; 0.3290 0.4869 0.0157; 0.4929 0.7547 0.9990; 0.5075 0.9278 0.2549; 0.5148 0.7570 0.5151; 0.4981 0.9193 0.7517; 0.8320 0.2521 0.9903; 0.6721 0.1566 0.2561; 0.6782 0.9957 0.5036; 0.8331 0.2500 0.5079; 0.6682 0.1619 0.7398; 0.8436 0.4228 0.7563; 0.6618 0.4989 0.0013; 0.8511 0.7523 0.9980; 0.8429 0.9205 0.2568; 0.6804 0.5012 0.5151; 0.8354 0.7488 0.5095; 0.6810 0.6753 0.7578; 0.8453 0.9138 0.7472", "La": "0.3318 0.0077 0.4866; 0.5125 0.3940 0.7463; 0.3231 0.6722 0.2405; 0.3253 0.4864 0.4737; 0.3255 0.6739 0.7468; 0.6701 0.0044 0.9886; 0.8498 0.4100 0.2441; 0.6701 0.6762 0.2439", "N": "0.9967 0.0049 0.1882; 0.1532 0.2450 0.1839; 0.9918 0.1625 0.4391; 0.1199 0.4014 0.4268; 0.9967 0.0068 0.6894; 0.1603 0.2430 0.6899; 0.9963 0.1646 0.9367; 0.1656 0.4100 0.9434; 0.0383 0.5239 0.1792; 0.1439 0.7744 0.1858; 0.9963 0.6633 0.4426; 0.1350 0.9131 0.4326; 0.0053 0.5019 0.6985; 0.1313 0.7700 0.6897; 0.0057 0.6660 0.9369; 0.1637 0.9200 0.9459; 0.3287 0.0084 0.2027; 0.5051 0.2341 0.1930; 0.3264 0.2079 0.4261; 0.5362 0.4018 0.4473; 0.3227 0.9922 0.7102; 0.4935 0.2023 0.6714; 0.3309 0.1671 0.9447; 0.4928 0.4167 0.9658; 0.3351 0.4620 0.2072; 0.4950 0.7839 0.1786; 0.3321 0.6970 0.4820; 0.5295 0.9091 0.4415; 0.3151 0.4802 0.6936; 0.5299 0.7641 0.6997; 0.3261 0.6589 0.9846; 0.4718 0.9084 0.9354; 0.6744 0.9973 0.2124; 0.8295 0.2200 0.1761; 0.6745 0.1606 0.4449; 0.8333 0.4155 0.4690; 0.6756 0.9972 0.7020; 0.8323 0.2523 0.6954; 0.6604 0.2012 0.9224; 0.8413 0.4212 0.9516; 0.6484 0.4853 0.1841; 0.8608 0.7671 0.1837; 0.6713 0.6633 0.4685; 0.8356 0.9120 0.4473; 0.6937 0.5157 0.7038; 0.8385 0.7531 0.6961; 0.6701 0.6707 0.9533; 0.8627 0.9058 0.9320"}}, "run_times": ["one phase's search with PET-MAD, and its r²SCAN+rVV10 relaxations in our DFT code (96 atoms): 172 s on 4 vCPUs (AMD EPYC).", "one phase's search with PET-MAD, and its r²SCAN+rVV10 relaxations in our DFT code (96 atoms): 126 s on 8 vCPUs (AMD EPYC).", "one phase's r²SCAN+rVV10 relaxations in our DFT code as a clamped film, with starts and steps from PET-MAD (96 atoms): 135 s on 8 vCPUs (AMD EPYC).", "r²SCAN+rVV10 relaxations and responses to fields and strains, for 1 phase, in our DFT code (96 atoms): 135 s on one H200.", "the phases relaxed again in r²SCAN, in our DFT code, with steps from PET-MAD (96 atoms): 99 s on 8 vCPUs (AMD EPYC).", "r²SCAN relaxations and responses to fields and strains, for 1 phase, in our DFT code (96 atoms): 90 s on one H200.", "the phases relaxed again in PBEsol, in our DFT code, with steps from PET-MAD (96 atoms): 153 s on 8 vCPUs (AMD EPYC).", "PBEsol relaxations and responses to fields and strains, for 1 phase, in our DFT code (96 atoms): 78 s on one H200.", "the phases relaxed again in LDA, in our DFT code, with steps from PET-MAD (96 atoms): 105 s on 8 vCPUs (AMD EPYC).", "LDA relaxations and responses to fields and strains, for 1 phase, in our DFT code (96 atoms): 75 s on one H200.", "HSE06 single points in our DFT code, with a search for lower electronic states (96 atoms): 15 s on one H200."]}